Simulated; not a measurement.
{"formula": "CaBi", "space_group": "C2/m", "property": "Bader charges", "method": {"name": "r²SCAN+rVV10, with Bader's analysis of the density", "program": "our DFT code", "known_error": "In our tests on over 100 crystals, our DFT code's and VASP's mean charges of an element differed by 0.01 e in the median, and by about 0.3 e at most, in perchlorates, where our DFT code's match a calculation with all the electrons."}, "notes": ["A Bader charge is not an oxidation state: in a salt it's usually smaller, and in an alloy it also counts how the atoms share the space.", "Our own script averages the atoms' charges, and gives any maximum of the density on a bond between two like atoms of a non-metal or metalloid to those atoms.", "Electrons between the atoms, as in an electride, count as an atom's unless the density has a maximum there.", "The values leave out spin–orbit coupling."], "caution": "The crystal's structure or ground state is in some doubt; see the notes after the results.", "values": {"mean_charges_e": {"Ca": 1.36, "Bi": -1.36}, "mean_basin_volumes_Å3": {"Ca": 15.8, "Bi": 47.2}}, "structure": {"cell": {"a": 12.18, "b": 4.484, "c": 4.809, "beta": 106.26}, "sites": [["Ca", "4i", 0.1227, 0, 0.2918], ["Bi", "4i", 0.388, 0, 0.2346]], "relaxed_in": "r²SCAN+rVV10", "starting_structure": "a calculated one from the Alexandria database"}, "ground_state": {"method": "r²SCAN+rVV10", "program": "our DFT code", "energy_above_hull_meV_per_atom": 62, "magnetic_order": "none"}, "notes_on_the_results": {"notes": ["The remaining notes are on the crystal's structure and ground state.", "Another structure of this formula, one built by analogy with a form of CaAs, in space group P6_3/mmc, lies 61 meV per atom below the crystal."]}, "run_times": {"this_property": ["Our DFT code, r²SCAN+rVV10 single point with Bader charges (4 atoms, 1,750 k-points): 14 s on 16 vCPUs (Intel Xeon)."]}}